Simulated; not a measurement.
{"formula": "FeZrF6", "space_group": "Immm", "property": "electronic permittivity and Born charges", "method": {"name": "HSE06 perturbation theory, with the ions held, on the structure from r²SCAN+U (U = 2.5 eV on Fe), in its magnetic order and averaged over that order's domains", "program": "dft", "known_error": "In our tests of HSE06 on 15 magnetic insulators, beside four in which it gave no value or didn't finish, the electronic permittivity was typically 6% from the measured one, and no crystal's mean error was much over 10%, except in two compounds of Eu, whose values were 20 and 51% too high."}, "notes": ["The indices and the reflectance, at normal incidence, hold well below the gap and above the vibrations, and the polarisability is by Clausius and Mossotti's relation. A single permittivity is a mean over directions, and the single index and the reflectance follow from the mean electronic permittivity. The principal indices are listed lowest first, and the birefringence is their spread.", "Tensors have x along a and y in the plane of a and b, and a Born tensor is that of the atom at its site's listed position, with a row for each direction of the field. An element's sites are numbered in the structure's order.", "The structure's stability wasn't tested in HSE06.", "The remaining notes are on the crystal's structure and ground state.", "In our tests on five chlorides and bromides, the gap in r²SCAN with a U was up to 1.5 eV too narrow. We have tested no fluoride, whose gap may be several eV too narrow.", "r²SCAN+U can choose the wrong magnetic order, or give one to a crystal that really has none.", "With a U, an order of the d orbitals can distort a crystal far more than it really does."], "structure": {"cell": {"a": 5.681, "b": 5.828, "c": 8.191}, "sites": [["Fe", "2a", 0, 0, 0], ["Zr", "2c", 0.5, 0.5, 0], ["F", "4i", 0, 0, 0.255], ["F", "8n", 0.2492, 0.2553, 0]], "relaxed_in": "r²SCAN+U (U = 2.5 eV on Fe)", "starting_structure": "a calculated one from the Materials Project"}, "values": {"electronic_permittivity": 2.05, "refractive_index": 1.43, "principal_refractive_indices": [1.426, 1.432, 1.436], "birefringence": 0.01, "reflectance_below_the_gap": 0.031, "electronic_polarisability_Å3_per_formula_unit": 8.39, "electronic_permittivity_tensor": [[2.05, 0, 0], [0, 2.03, 0], [0, 0, 2.06]], "born_charges_e": [{"site": "Fe", "mean": 2.53, "tensor": [[2.57, 0, 0], [0, 2.61, 0], [0, 0, 2.42]]}, {"site": "Zr", "mean": 4.73, "tensor": [[4.74, 0, 0], [0, 4.68, 0], [0, 0, 4.76]]}, {"site": "F1", "mean": -1.2, "tensor": [[-0.6, 0, 0], [0, -0.64, 0], [0, 0, -2.37]]}, {"site": "F2", "mean": -1.21, "tensor": [[-1.53, -0.9, 0], [-0.87, -1.5, 0], [0, 0, -0.61]]}]}, "ground_state": {"method": "r²SCAN+U", "program": "dft", "energy_above_hull_meV_per_atom": 22, "magnetic_order": "antiferromagnetic"}, "notes_on_the_results": {"notes": ["The remaining notes are on the crystal's structure and ground state.", "The crystal's relaxation began in space group Fm-3m with 8 atoms in the primitive cell, and didn't keep that symmetry."]}, "run_times": {"this_property": ["HSE06 single point (16 atoms, 15 k-points, spin-polarised): 2.2 min on 16 vCPUs (AMD EPYC).", "HSE06 DFPT permittivity and Born charges with their ground state (16 atoms, 15 k-points, spin-polarised): 4.2 min on 32 vCPUs (AMD EPYC).", "Together these used 2.8 vCPU-hours."]}}